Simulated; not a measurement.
{"formula": "Pd7ZnBi2As2", "space_group": "C2/m", "property": "relaxed structure and formation energy", "method": {"name": "r²SCAN", "program": "our DFT code", "known_error": "On compounds other than oxides and halides in our tests, it missed measured formation enthalpies by 0.06 eV per atom and volumes by 1.6% on average. Its competing phases and elements may have used any of our builds. Put on one zero, their energies agreed within 0.13 meV per atom in nine of ten, but about one magnetic run in fifty ended in another state."}, "notes": ["The values with spin–orbit coupling rest on a further run, with no atom moved. All the others leave it out. In our tests on six compounds, our DFT code and VASP differed by 0.01 eV per atom on average in the coupling's effect on the formation energy.", "The hull is built from a list of measured and predicted phases of these elements, in the same method. Most of those were relaxed by a learned potential and then loosely by DFT, which in a few left the potential's cell as it was.", "In our tests the cohesive energies of 22 transition metals missed by 0.4 eV per atom on average, and a compound carries its elements' errors in proportion.", "Without spin–orbit coupling, which lowers free atoms of Tl, Pb, Bi and Po, the cohesive energy is too high.", "The states at the Fermi level are averaged over about 0.1 eV.", "A label such as Pd1 counts that element's sites, in the structure's order.", "Our list of phases has no other structure of this formula, so none was compared."], "structure": {"cell": {"a": 5.665, "b": 5.671, "c": 14.1, "beta": 96.75}, "sites": [["Pd", "2a", 0, 0, 0], ["Pd", "4i", 0.1286, 0, 0.4126], ["Pd", "8j", 0.21, 0.2501, 0.8659], ["Zn", "2b", 0, 0.5, 0], ["Bi", "4i", 0.3715, 0, 0.5992], ["As", "4i", 0.0698, 0, 0.2357]], "relaxed_in": "r²SCAN", "before_relaxation": {"source": "a calculated one from the Alexandria database", "space_group": "C2/m", "cell": {"a": 5.728, "b": 5.683, "c": 13.954, "beta": 97.54}, "sites": [["Pd", "2a", 0, 0, 0], ["Pd", "4i", 0.1514, 0, 0.4274], ["Pd", "8j", 0.2054, 0.2502, 0.8614], ["Zn", "2b", 0, 0.5, 0], ["Bi", "4i", 0.3745, 0, 0.618], ["As", "4i", 0.0778, 0, 0.2435]]}}, "values": {"formation_energy_eV_per_atom": -0.299, "energy_above_hull_meV_per_atom": 86, "cohesive_energy_eV_per_atom": 3.67, "band_gap_eV": 0.0, "states_at_fermi_level_per_eV_per_atom": 0.41, "unenhanced_sommerfeld_coefficient_mJ_per_K2_per_mol_of_atoms": 0.97, "density_g_per_cm3": 10.17, "volume_Å3_per_atom": 18.75, "magnetic_order": "none", "formation_energy_with_spin_orbit_eV_per_atom": -0.288, "band_gap_with_spin_orbit_eV": 0.0, "states_at_fermi_level_with_spin_orbit_per_eV_per_atom": 0.42, "dimensions_of_bonding": 3, "is_polar": false, "nearest_neighbours_Å": {"Pd–As": 2.46, "Pd–Pd": 2.74, "Pd–Zn": 2.74, "Pd–Bi": 2.82}, "neighbours": {"Pd1": "8 Pd (4 at 2.74 and 4 at 2.75 Å) and 4 Zn (2 at 2.83 and 2 at 2.84 Å) [cuboctahedron]", "Pd2": "1 As at 2.48 Å, 5 Bi (2 at 2.82, 2 at 2.84 and 1 at 2.86 Å) and 1 Pd at 3.01 Å", "Pd3": "2 As at 2.46 Å (109° apart), 2 Zn at 2.74 and 2.75 Å and 6 Pd at 2.74 to 2.84 Å", "Zn": "12 Pd at 2.74 to 2.84 Å [cuboctahedron]", "Bi": "5 Pd (2 at 2.82, 2 at 2.84 and 1 at 2.86 Å) and 1 Bi at 3.30 Å", "As": "5 Pd (4 at 2.46 and 1 at 2.48 Å)"}, "lowest_mixture_of_other_formulas": [{"formula": "Pd7As3", "space_group": "R-3", "share_of_atoms": 0.455, "formation_energy_eV_per_atom": -0.376, "structure_is_by_analogy": true}, {"formula": "PdBi", "space_group": "P6_3/mmc", "share_of_atoms": 0.333, "formation_energy_eV_per_atom": -0.298, "structure_is_from": "the Materials Project"}, {"formula": "PdZn", "space_group": "P4/mmm", "share_of_atoms": 0.167, "formation_energy_eV_per_atom": -0.596, "structure_is_from": "the Materials Project"}, {"formula": "PdAs2", "space_group": "Pa-3", "share_of_atoms": 0.045, "formation_energy_eV_per_atom": -0.345, "structure_is_from": "the Materials Project"}], "energy_above_that_mixture_meV_per_atom": 86}, "notes_on_the_results": {"notes": ["DFT reaches this structure both by itself and after a learned potential has taken the relaxation's first steps. No distortion of lower symmetry was looked for, except any that an order of spins or orbitals brings, so the crystal may be unstable against one.", "The formation energy is relative to fcc Pd (ferromagnetic in r²SCAN, unlike the real metal; the moments lower that metal by about 10 meV per Pd atom), hcp Zn, rhombohedral Bi and black As (not its usual form).", "No lower state came from starting with parallel spins."]}, "run_times": {"relaxation_and_ground_state": ["The learned potential PET-MAD, first guess at the structure, which DFT may not use (12 atoms): 13 s on 4 vCPUs (AMD EPYC).", "Our DFT code, r²SCAN single point, 3 runs (12 atoms): from 22 s (144 k-points, light settings) to 31 s (48 k-points, spin-polarised) on 4 vCPUs (Intel Xeon), summing to 83 s.", "Our DFT code, r²SCAN single point, 3 runs (12 atoms): from 9 s (144 k-points, spin-polarised, light settings) to 33 s (432 k-points) on 16 vCPUs (Intel Xeon), summing to 61 s.", "Our DFT code, r²SCAN relaxation, 3 runs (12 atoms): from 16 s (72 k-points, 6 steps) to 26 s (192 k-points, 6 steps) on 16 vCPUs, summing to 59 s.", "Our DFT code, r²SCAN single point with band energies (12 atoms, 196 k-points, bands at 308 k-points): 21 s on 16 vCPUs (Intel Xeon).", "Our DFT code, r²SCAN single point with density of states (12 atoms, 98 k-points, 784-point k-mesh for the density of states): 29 s on 16 vCPUs (Intel Xeon).", "Our DFT code, r²SCAN+SOC single point with density of states (12 atoms, 98 k-points, 784-point k-mesh for the density of states): 73 s on 16 vCPUs (Intel Xeon).", "Together these used 71 vCPU-minutes."]}}